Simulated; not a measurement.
{"formula": "PbMnPuO5", "space_group": "P-1", "property": "Bader charges", "method": {"name": "r²SCAN+U (U = 1.7 eV on Mn and 1 eV on Pu), with Bader's analysis of the density", "program": "our DFT code", "known_error": "In our tests on over 100 crystals, our DFT code's and VASP's mean charges of an element differed by 0.01 e in the median, and by about 0.3 e at most, in perchlorates, where our DFT code's match a calculation with all the electrons."}, "notes": ["Sites are numbered by element in the order of the structure's list, and are given only where an element's atoms differ by 0.05 e or more.", "A Bader charge is not an oxidation state: in a salt it's usually smaller, and in an alloy it also counts how the atoms share the space.", "Our own script averages the atoms' charges, and gives any maximum of the density on a bond between two like atoms of a non-metal or metalloid to those atoms.", "The values leave out spin–orbit coupling.", "The remaining notes are on the crystal's structure and ground state.", "An order of f orbitals can distort a crystal far more here than it really does.", "In our tests on oxides, the gap in r²SCAN with a U missed measured ones by 0.5 eV on average, and was about as often too wide as too narrow.", "r²SCAN+U can choose the wrong magnetic order, or give one to a crystal that really has none."], "caution": "The crystal's structure or ground state is in some doubt; see the notes after the results.", "values": {"mean_charges_e": {"Pb": 1.42, "Mn": 1.59, "Pu": 2.66, "O": -1.14}, "charges_of_unlike_sites_e": {"O1": -1.13, "O2": -1.17, "O3": -1.08, "O4": -1.23, "O5": -1.06}, "mean_basin_volumes_Å3": {"Pb": 24.0, "Mn": 11.9, "Pu": 14.2, "O": 15.1}}, "structure": {"cell": {"a": 5.984, "b": 6.27, "c": 7.935, "alpha": 100.75, "beta": 109.87, "gamma": 108.1}, "sites": [["Pb", "2i", 0.0709, 0.4433, 0.7542], ["Mn", "2i", 0.4045, 0.0334, 0.7123], ["Pu", "1a", 0, 0, 0], ["Pu", "1h", 0.5, 0.5, 0.5], ["O", "2i", 0.2025, 0.3559, 0.2215], ["O", "2i", 0.213, 0.8537, 0.1759], ["O", "2i", 0.261, 0.0907, 0.9002], ["O", "2i", 0.2659, 0.6958, 0.5494], ["O", "2i", 0.3053, 0.2501, 0.5755]], "relaxed_in": "r²SCAN+U (U = 1.7 eV on Mn and 1 eV on Pu)", "starting_structure": "a calculated one from the Alexandria database"}, "ground_state": {"method": "r²SCAN+U", "program": "our DFT code", "energy_above_hull_meV_per_atom": 261, "magnetic_order": "ferromagnetic"}, "notes_on_the_results": {"notes": ["The remaining notes are on the crystal's structure and ground state.", "The crystal's relaxation began in space group C2/c with 16 atoms in the primitive cell, and didn't keep that symmetry.", "The ground state's moments on plutonium are the spins alone, without the orbital moments that spin–orbit coupling brings. The real moments on plutonium, and their order, may be quite different, or they may vanish."]}, "run_times": {"this_property": ["Our DFT code, r²SCAN+U single point with Bader charges (32 atoms, 100 k-points, spin-polarised): 4.7 min on 16 vCPUs (Intel Xeon)."]}}